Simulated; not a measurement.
{"formula": "FeC4O4·2H2O", "space_group": "R-3", "property": "electronic permittivity and Born charges", "method": {"name": "HSE06 perturbation theory, with the ions held, on the structure from r²SCAN+U+rVV10 (U = 2.5 eV on Fe), in its magnetic order and averaged over that order's domains", "program": "dft", "known_error": "In our tests of HSE06 on 15 magnetic insulators, beside four in which it gave no value or didn't finish, the electronic permittivity was typically 6% from the measured one, and no crystal's mean error was much over 10%, except in two compounds of Eu, whose values were 20 and 51% too high, but no tested crystal was molecular or hydrogen-bonded."}, "notes": ["The indices and the reflectance, at normal incidence, hold well below the gap and above the vibrations, and the polarisability is by Clausius and Mossotti's relation. A single permittivity is a mean over directions, and the single index and the reflectance follow from the mean electronic permittivity. The principal indices are listed lowest first, and the birefringence is their spread.", "Tensors have x along a and y in the plane of a and b, and a Born tensor is that of the atom at its site's listed position, with a row for each direction of the field. An element's sites are numbered in the structure's order.", "The structure's stability wasn't tested in HSE06.", "The remaining notes are on the crystal's structure and ground state.", "In our tests on oxides, the gap in r²SCAN with a U missed measured ones by 0.5 eV on average, and was about as often too wide as too narrow.", "r²SCAN+U+rVV10 can choose the wrong magnetic order, or give one to a crystal that really has none."], "caution": "The crystal's structure or ground state is in some doubt; see the notes after the results.", "structure": {"cell": {"a": 11.507, "c": 14.278}, "sites": [["Fe", "9d", 0.5, 0, 0.5], ["H", "18f", 0.0239, 0.2267, 0.039], ["H", "18f", 0.0626, 0.1718, 0.1297], ["C", "18f", 0.0296, 0.4324, 0.9791], ["C", "18f", 0.0571, 0.5647, 0.9468], ["O", "18f", 0.0125, 0.8336, 0.9067], ["O", "18f", 0.0168, 0.6184, 0.3785], ["O", "18f", 0.0251, 0.8187, 0.2156]], "relaxed_in": "r²SCAN+U+rVV10 (U = 2.5 eV on Fe)", "starting_structure": "a measured one from the Crystallography Open Database"}, "values": {"electronic_permittivity": 2.58, "refractive_index": 1.61, "principal_refractive_indices": [1.604, 1.604, 1.612], "birefringence": 0.008, "reflectance_below_the_gap": 0.054, "electronic_polarisability_Å3_per_formula_unit": 15.0, "electronic_permittivity_tensor": [[2.57, 0, 0], [0, 2.57, 0], [0, 0, 2.6]], "born_charges_e": [{"site": "Fe", "mean": 2.38, "tensor": [[2.85, 0.16, 0.05], [-0.1, 1.97, 0.44], [0.21, 0.49, 2.31]]}, {"site": "H1", "mean": 0.67, "tensor": [[0.35, -0.21, 0.17], [-0.11, 0.83, -0.51], [0.06, -0.37, 0.84]]}, {"site": "H2", "mean": 0.68, "tensor": [[0.75, -0.03, 0.39], [0.16, 0.39, 0.19], [0.54, 0.12, 0.89]]}, {"site": "C1", "mean": 0.93, "tensor": [[1.78, -1.76, -0.45], [-1.77, 1.19, 1.11], [-0.53, 1.24, -0.19]]}, {"site": "C2", "mean": 0.93, "tensor": [[-0.14, 1.04, -0.42], [1.14, 0.99, -1.83], [-0.49, -1.79, 1.95]]}, {"site": "O1", "mean": -1.19, "tensor": [[-1.18, 0.09, -0.19], [-0.15, -1.02, 0.26], [-0.24, 0.19, -1.39]]}, {"site": "O2", "mean": -1.58, "tensor": [[-0.7, -0.56, -0.03], [-0.52, -2.97, 0.7], [0.03, 0.81, -1.08]]}, {"site": "O3", "mean": -1.62, "tensor": [[-1.89, -0.32, -1.37], [-0.37, -0.79, -0.14], [-1.37, -0.1, -2.18]]}]}, "ground_state": {"method": "r²SCAN+U+rVV10", "program": "dft", "energy_above_hull_meV_per_atom": 213, "magnetic_order": "ferrimagnetic", "kind_of_order_is_decided_in_this_method": false}, "notes_on_the_results": {"notes": ["The remaining notes are on the crystal's structure and ground state.", "The magnetic order is undecided, since the lowest states are too close to rank with confidence.", "The gap depends on the order: in r²SCAN+U+rVV10 and on the same k-points, another state, with opposed spins and no net moment, has a gap that is 0.18 eV wider."]}, "run_times": {"this_property": ["HSE06 single point (45 atoms, 3×3×3 k-mesh, spin-polarised): 70 min on 16 vCPUs (AMD EPYC).", "HSE06 DFPT permittivity and Born charges with their ground state (45 atoms, 3×3×3 k-mesh, further k-points of its own for the field's response, spin-polarised): 31 min on 32 vCPUs (Intel Xeon).", "Together these used 35 vCPU-hours."]}}